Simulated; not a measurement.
{"formula": "GaSn4Sb5", "space_group": "R3m", "property": "band gap under pressure", "method": {"name": "r²SCAN+rVV10, from cells of slightly less and more volume with the shape and atoms relaxed, at 0 K", "program": "dft", "known_error": "In our tests of r²SCAN on nine mostly stiff crystals without moments, the gap's dE/d ln V was on average 1.0 eV from the measured one and its dE/dP 7 meV per GPa, though a soft crystal's error per GPa can be many times that."}, "notes": ["Its molecules, chains or layers are only weakly bound to one another, so the modulus, and any slope per GPa, is rough.", "The remaining notes are on the crystal's structure and ground state.", "With spin–orbit coupling a gap in r²SCAN+rVV10 is usually too narrow, so it needn't be nearer the real one than the gap without."], "caution": "Some of these results are doubtful; see the notes after them.", "values": {"gap_slope_with_pressure_meV_per_GPa": -303, "gap_slope_with_log_volume_eV": 5.32, "least_direct_gap_slope_with_log_volume_eV": 1.16, "hydrostatic_bulk_modulus_GPa": 17.6}, "structure": {"cell": {"a": 4.349, "c": 68.776}, "sites": [["Ga", "3a", 0, 0, 0], ["Sn", "3a", 0, 0, 0.1952], ["Sn", "3a", 0, 0, 0.3871], ["Sn", "3a", 0, 0, 0.608], ["Sn", "3a", 0, 0, 0.8004], ["Sb", "3a", 0, 0, 0.1543], ["Sb", "3a", 0, 0, 0.3461], ["Sb", "3a", 0, 0, 0.5477], ["Sb", "3a", 0, 0, 0.7397], ["Sb", "3a", 0, 0, 0.962]], "relaxed_in": "r²SCAN+rVV10", "starting_structure": "a calculated one from the Alexandria database"}, "ground_state": {"method": "r²SCAN+rVV10", "program": "dft", "energy_above_hull_meV_per_atom": 125, "band_gap_eV": 0.21, "band_gap_with_spin_orbit_eV": 0.09, "magnetic_order": "none"}, "notes_on_the_results": {"notes": ["With 1% less and more volume (steps of 0.01 in ln V), and the shape and atoms relaxed, the pressure changes by +0.19 and −0.16 GPa, which is a bulk modulus of 17.6 GPa. Each 1% of volume changes a by 0.17% and c by 0.66%.", "The r²SCAN+rVV10 gap changes by −55 meV when squeezed and by +52 meV when stretched, so dE/d ln V is 5.32 eV and dE/dP is −302.8 meV per GPa.", "The least direct gap changes by −13 meV when squeezed and by +10 meV when stretched, so its dE/d ln V is 1.16 eV and its dE/dP is −66.1 meV per GPa.", "A small strain leads to a lower energy, so the structure may be unstable, and these results are for it with its symmetry kept.", "Spin–orbit coupling more than halves the gap in r²SCAN+rVV10, so these values, which leave it out, may be far off.", "The remaining notes are on the crystal's structure and ground state.", "In r²SCAN+rVV10, a gap as narrow as this crystal's is often half the real one, or less."]}, "run_times": {"this_property": ["r²SCAN+rVV10 relaxation in a fixed cell, 7 runs (10 atoms, 169 k-points): from 13 s (1 step) to 37 s (4 steps) on 16 vCPUs (Intel Xeon), summing to 2.9 min.", "r²SCAN+rVV10 single point with band energies, 3 runs (10 atoms, 64 k-points, bands at 61 k-points): 22 to 25 s each on 16 vCPUs (Intel Xeon), summing to 69 s.", "Together these used 65 vCPU-minutes."]}}